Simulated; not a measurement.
{"formula": "Na3Tl3CaCl8", "space_group": "R-3m", "property": "Bader charges", "method": {"name": "r²SCAN+rVV10, with Bader's analysis of the density", "program": "our DFT code", "known_error": "In our tests on over 100 crystals, our DFT code's and VASP's mean charges of an element differed by 0.01 e in the median, and by about 0.3 e at most, in perchlorates, where our DFT code's match a calculation with all the electrons."}, "notes": ["A Bader charge is not an oxidation state: in a salt it's usually smaller, and in an alloy it also counts how the atoms share the space.", "Our own script averages the atoms' charges, and gives any maximum of the density on a bond between two like atoms of a non-metal or metalloid to those atoms.", "The values leave out spin–orbit coupling.", "The remaining notes are on the crystal's structure and ground state.", "Without spin–orbit coupling, the gap in r²SCAN+rVV10 of a halide of Tl or Pb is typically about 10% too narrow.", "With spin–orbit coupling a gap in r²SCAN+rVV10 is usually too narrow, so it needn't be nearer the real one than the gap without."], "values": {"mean_charges_e": {"Na": 0.88, "Tl": 0.73, "Ca": 1.59, "Cl": -0.8}, "mean_basin_volumes_Å3": {"Na": 9.2, "Tl": 31.3, "Ca": 12.9, "Cl": 33.7}}, "structure": {"cell": {"a": 8.09, "c": 22.17}, "sites": [["Na", "9d", 0.5, 0, 0.5], ["Tl", "9e", 0.5, 0, 0], ["Ca", "3b", 0, 0, 0.5], ["Cl", "6c", 0, 0, 0.2361], ["Cl", "18h", 0.1622, 0.8378, 0.5684]], "relaxed_in": "r²SCAN+rVV10", "starting_structure": "a calculated one from the Alexandria database"}, "ground_state": {"method": "r²SCAN+rVV10", "program": "our DFT code", "energy_above_hull_meV_per_atom": 36, "magnetic_order": "none"}, "notes_on_the_results": {"notes": ["The basins leave out 3% of the cell, where the density is under 0.001 electrons per bohr³."]}, "run_times": {"this_property": ["Our DFT code, r²SCAN+rVV10 single point with Bader charges (15 atoms, 100 k-points): 34 s on 4 vCPUs (Intel Xeon)."]}}